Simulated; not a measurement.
{"formula": "MgCrO4", "space_group": "Cmcm", "property": "lattice thermal conductivity", "of": {"temperature_K": 300}, "method": {"name": "the phonons' Boltzmann equation with three-phonon, four-phonon and isotope scattering, and wave-like tunnelling between branches, on forces from r²SCAN", "program": "The DFT code, phono3py 4.13 and FourPhonon 1.3, with our own scripts for the force constants", "known_error": "In our test of r²SCAN near 300 K on 44 crystals that are bonded in three dimensions, it lay typically 13% above single crystals' measured values and 50% above polycrystals', and one in ten was off by a factor of 2."}, "notes": ["The crystal is taken as perfectly ordered, and any mixing of its elements on one kind of site, as in a solid solution, would usually lower the conductivity, and greatly if their masses differ widely.", "The conductivity is a mean over directions, for the perfect lattice as it is at 0 K, whether or not that survives to this temperature.", "The force constants were fitted to the forces in 118 randomly displaced supercells, with Born charges found by perturbation theory with r²SCAN.", "The strongest bonds set the cubic forces' share, which says little of a loosely held atom.", "The carriers' medians are weighted by the heat that each mode carries, and that of the free path needn't be the product of the other two. These medians follow whichever modes still carry the heat, so more scattering can raise them.", "Branches are counted from the lowest at each wavevector.", "The phonons' mesh has 630 wavevectors, and a listed mode's share of the heat is that of all its equivalent wavevectors together. The modes nearest Γ also stand for the longer waves that the mesh misses, so their shares, and those of the lowest frequencies, depend on the mesh.", "Tunnelling between branches is in the conductivity, and is left out of the shares of the heat and of the medians.", "The grains' walls are taken to scatter every phonon. The values by axis within one grain have the bulk crystal's tunnelling.", "An element's sites are numbered in the order in which the structure lists them.", "Wavevectors q are in the reciprocal axes of the conventional cell.", "The remaining notes are on the crystal's structure and ground state.", "In a chromate or an alkali metal's vanadate, the gap in r²SCAN can be too wide, as four were by 15 to 23% in our tests."], "values": {"conductivity_W_per_m_K": 9.6, "conductivity_by_axis_W_per_m_K": {"a": 13, "b": 8.3, "c": 7.3}, "isotopically_pure_conductivity_W_per_m_K": 9.7, "conductivity_in_100_nm_grains_W_per_m_K": 7.1, "conductivity_by_axis_within_one_100_nm_grain_W_per_m_K": {"a": 9.8, "b": 5.9, "c": 5.6}, "frequency_below_which_heat_is_carried_in_100_nm_grains_cm-1": {"50%": 115, "90%": 253}, "percent_of_heat_by_the_lowest_three_branches_in_100_nm_grains": 56, "lattice_thermal_diffusivity_mm2_per_s": 4.0, "isochoric_heat_capacity_MJ_per_m3_K": 2.43, "heat_carriers": {"median_free_path_nm": 23, "median_speed_km_per_s": 3.3, "median_lifetime_ps": 7.2, "percent_of_heat_capacity_that_carries_half_the_heat": 2.6}, "frequency_below_which_heat_is_carried_cm-1": {"50%": 100, "90%": 237}, "percent_of_heat_by_frequency_cm-1": {"0 to 50": 18, "50 to 100": 32, "100 to 150": 24, "150 to 200": 10, "200 to 250": 8, "250 to 300": 4, "over 300": 5}, "percent_of_heat_by_branch": {"1": 24, "2": 20, "3": 22, "4": 6, "5": 5, "6": 4, "7 to 36": 20}, "modes_that_carry_the_most_heat": [{"branch": 3, "at": "q = (1/9, 0, 0)", "equivalent_wavevectors": 2, "frequency_cm-1": 54, "speed_km_per_s": 7.7, "lifetime_ps": 28, "percent_of_heat": 2.5}, {"branch": 3, "at": "q = (1/9, 1/5, 0)", "equivalent_wavevectors": 4, "frequency_cm-1": 69, "speed_km_per_s": 6.8, "lifetime_ps": 17, "percent_of_heat": 2.4}, {"branch": 2, "at": "q = (1/9, 0, 1/7)", "equivalent_wavevectors": 4, "frequency_cm-1": 37, "speed_km_per_s": 3.5, "lifetime_ps": 62, "percent_of_heat": 2.3}, {"branch": 3, "at": "q = (0, 1/5, 0)", "equivalent_wavevectors": 2, "frequency_cm-1": 49, "speed_km_per_s": 5.9, "lifetime_ps": 28, "percent_of_heat": 2.0}, {"branch": 1, "at": "q = (0, 1/5, 0)", "equivalent_wavevectors": 2, "frequency_cm-1": 29, "speed_km_per_s": 3.5, "lifetime_ps": 64, "percent_of_heat": 1.6}, {"branch": 3, "at": "q = (1/9, 1/5, 1/7)", "equivalent_wavevectors": 8, "frequency_cm-1": 81, "speed_km_per_s": 6.1, "lifetime_ps": 7.4, "percent_of_heat": 1.5}, {"branch": 1, "at": "q = (1/9, 0, 0)", "equivalent_wavevectors": 2, "frequency_cm-1": 24, "speed_km_per_s": 3.5, "lifetime_ps": 78, "percent_of_heat": 1.5}, {"branch": 3, "at": "q = (0, 1/5, 1/7)", "equivalent_wavevectors": 4, "frequency_cm-1": 64, "speed_km_per_s": 5.4, "lifetime_ps": 14, "percent_of_heat": 1.3}], "heat_capacity_weighted_anharmonic_linewidth_percent_of_frequency": 1.5, "cubic_forces_at_classical_thermal_displacements_percent_of_harmonic": 13, "four_phonon_percent_of_heat_carrying_phonons_scattering": 8, "tunnelling_percent_of_conductivity": 3}, "structure": {"cell": {"a": 5.485, "b": 8.314, "c": 6.345}, "sites": [["Mg", "4a", 0, 0, 0], ["Cr", "4c", 0, 0.3587, 0.25], ["O", "8f", 0, 0.2467, 0.0438], ["O", "8g", 0.2479, 0.973, 0.25]], "relaxed_in": "r²SCAN", "starting_structure": "a calculated one from the Materials Project"}, "ground_state": {"method": "r²SCAN", "program": "dft", "energy_above_hull_meV_per_atom": 0, "magnetic_order": "none"}, "notes_on_the_results": {"notes": ["The conductivity would be 10% higher without four-phonon scattering, and unchanged in the relaxation-time approximation.", "Our own correction for the longest sound waves, which phono3py's mesh samples poorly, gives 10% of the conductivity.", "Tunnelling isn't calculated again for the mean values without four-phonon scattering, with one isotope of each element and in grains, but is held at 0.32 W/(m K).", "By the fitted force constants, the lowest optical mode at Γ is 133 cm⁻¹, moving the atoms mostly along c, with 61% of its kinetic energy on O (58% on O1) and 39% on Cr; and the lowest mode of the waves that double the cell, at q = (1/2, 1/2, 0), is 96 cm⁻¹, moving the atoms mostly along b, with 47% of its kinetic energy on O (26% on O1 and 21% on O2), 35% on Cr and 18% on Mg.", "A separate calculation of its harmonic spectrum, by frozen waves, found no imaginary mode at its own wavevectors."]}, "run_times": {"this_property": ["Drawing of randomly displaced supercells: 2 s on 4 vCPUs (AMD EPYC).", "r²SCAN single point, 110 runs: from 10 s (36 atoms, 6 k-points) to 40 s (60 atoms, 6 k-points) on 4 vCPUs (AMD EPYC), summing to 37 min.", "r²SCAN single point, 12 runs: from 7 s (60 atoms, 2×2×2 k-mesh) to 15 s (60 atoms, 12 k-points) on 16 vCPUs (AMD EPYC), summing to 2.2 min.", "r²SCAN DFPT permittivity and Born charges with their ground state (12 atoms, 128 k-points, further k-points of its own for the field's response): 18 s on 4 vCPUs (Intel Xeon Platinum 8375C).", "phono3py and FourPhonon, phonon Boltzmann transport with three-phonon scattering and randomly sampled four-phonon processes, after a fit of force constants to given forces (12 atoms, 630 three-phonon q-points): 3.7 min on 16 vCPUs (Intel Xeon).", "Together these used 4.1 vCPU-hours."]}}